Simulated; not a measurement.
{"fragment": "RuCl2(CO)", "formula": "RuCOCl2", "face": "CsCl-type RuSi(110)", "about": "Part of a network of reactions for the thermal atomic layer deposition of RuSi on itself. The slab was cut from the crystal at rev-vdW-DF2's lattice (a = 2.931 Å), and is 6.3 Å thick, with its lowest 50% of atoms held and Ru and Si outermost. In rev-vdW-DF2 it had the lowest surface energy of 8 endings of 5 low-index faces that aren't polar, each in its smallest cell, at chemical potentials midway between those of the film's equilibria with its two neighbouring solids. In rev-vdW-DF2's tests of this slab with Cl, CO and an adatom, a finer k-mesh than the energies' moved an energy of adsorption by up to 0.03 eV (1.5%), a wider cell (where the site was the same) by 0.02 eV (1.1%), and more held layers by 0.04 eV (2.2%), where the percentages are of those energies' mean size. The film is taken to be this form of the crystal, though it may grow in another, or be amorphous.", "method": "Plane-wave PAW DFT. rev-vdW-DF2 made the structures and vibrations, from starts that learned potentials proposed, and r²SCAN+rVV10, optB88-vdW and RPBE are single points on those structures. optB88-vdW is close kin to rev-vdW-DF2, so their agreement shows little, and RPBE has no dispersion, so it binds large fragments too weakly. A star marks what is adsorbed. Each fragment is alone in its cell on a clean face, where a film that grows is crowded and rough. Energies are electronic, with no zero-point energy unless they say so. The slab is Ru32Si32, with its lowest 32 atoms held, in a cell of 0.97 nm² by 22.5 Å, with a dipole correction. Its k-mesh is 2×2 shifted for structures and 3×3 for energies, which are extrapolated from a Gaussian smearing of 0.2 eV. Each energy had a search for lower electronic states. rev-vdW-DF2's also tested for a magnet, and the other methods have spin only where it found one. Free molecules and solids were relaxed in rev-vdW-DF2 too, in cells and meshes of their own, and each method has one cutoff for them and the slab. Atoms count as bonded within 1.22 times the sum of their covalent radii plus 0.1 Å, and hollows of different stacking aren't told apart. Wavenumbers are with the slab held still, so by the reduced mass the stretch of a bond to one of its atoms is too low, by up to about half where that atom is much the lighter.", "search": "The learned potential PET-MAD relaxed 112 starts, which were made by docking it at random sites. It then tried 96 changes to the lowest. Another learned potential relaxed 144 more starts. DFT relaxed 5 of the proposed structures.", "known_errors": ["Against 9 binding energies of H, O and small molecules on Ru, Rh and Ir, derived from measurements, the mean absolute error was 0.33 eV (29% of the mean size) in rev-vdW-DF2, 0.49 (43%) in r²SCAN+rVV10, 0.33 (29%) in optB88-vdW and 0.29 (25%) in RPBE. In rev-vdW-DF2, all of them were too strong. RPBE's error is mostly that of NH₃ and two alkanes, which it binds too weakly or not at all. In rev-vdW-DF2, 7 differences between them of over 0.2 eV (0.61 on average) were 25% off, and 100% had the right sign. So rev-vdW-DF2 missed our pass mark (0.2 eV and 25%, with differences under 50% off and 85% right in sign). Trends between faces are barely tested. No measured case had a halogen, a precursor or a large ligand, or was on Mo or a compound.", "In all 26 whole reactions that were checked against tabulated enthalpies (of metal halides, carbonyls and RuO₄), all four methods put the way from the gaseous precursor to the film too far uphill, by a mean 1.6 to 1.9 eV a molecule (47% to 57% of the mean size). Their spread doesn't show this error, and how it's shared among the steps is unknown.", "A random 75 early fragments were searched again, about three times as hard and from another seed. In rev-vdW-DF2 that found a state over 0.1 eV lower (3% of a mean formation energy) in 6 of them, by at most 0.8 eV. The larger ones among them had had about 50 to 65 starts on PET-MAD, where later ones have 112."], "first_starts_that_became_something_else_on_PET-MAD": {"RuCl(CO)* + Cl*": 31}, "formation_energy_eV": {"reaction": "Ru(solid) + CH4(g) + H2O(g) + 2 HCl(g) → RuCl2(CO)* + 4 H2(g)", "rev-vdW-DF2": 0.11, "r²SCAN+rVV10": 0.07, "optB88-vdW": -0.09, "RPBE": 1.14, "range": "1.23 eV, 349% of their mean size (0.20 eV without RPBE)", "signs": "differ"}, "in_rev-vdW-DF2": {"bonded": "Ru to 2 Ru and 2 Si; Cl to 1 Ru (×2)", "bonds_to_the_slab_Å": {"Ru1–Si(s)": [2.29, 2.75], "Ru1–Ru(s)": [2.85, 2.85], "Cl4–Ru(s)": [2.44], "Cl5–Ru(s)": [2.44]}, "own_bonds_Å": {"Ru1–C2": 1.84, "C2–O3": 1.16, "Ru1–Cl4": 2.35, "Ru1–Cl5": 2.35}, "bader_charge_e": -0.78, "bader_charges_e": {"Ru1": 0.23, "C2": 0.94, "O3": -1.1, "Cl4": -0.42, "Cl5": -0.42}, "work_function_eV": {"clean": 5.14, "with_it": 5.4}, "d_band_centre_of_the_bonded_atoms_when_clean_eV": -1.33, "largest_move_of_a_slab_atom_Å": 0.18, "wavenumbers_cm-1": "54 61 77 85 108 115 172 205 207 281 325 462 480 508 1971", "poses_and_their_eV_above_it_on_the_structures_mesh": [["Ru to 2 Ru and 2 Si; Cl to 1 Ru (×2)", 0.0], ["Ru to 2 Ru and 2 Si; Cl to 1 Ru (×2)", 0.17], ["Ru to 2 Ru and 2 Si; C to 1 Ru; Cl to 1 Ru (×2)", 0.25], ["Ru to 2 Ru and 1 Si; C to 1 Ru; Cl to 1 Ru (×2)", 0.47]], "structure_Å": "Ru1 0.00 0.00 1.86; C2 -0.85 -1.20 2.98; O3 -1.41 -1.99 3.61; Cl4 2.10 -0.91 2.40; Cl5 -1.56 1.68 2.40; Si(s) 1.13 1.60 -0.05; Si(s) -0.72 -1.03 -0.05; Ru(s) -1.48 1.52 -0.03; Ru(s) 1.93 -0.89 -0.03"}, "run_times": ["a search for a fragment's poses with the learned potential PET-MAD (69 atoms): 528 s on 16 vCPUs (AMD EPYC).", "relaxations with a learned potential, and not DFT (69 atoms): 26 s on one shared H100.", "rev-vdW-DF2 relaxation of a slab, 6 runs (64 to 69 atoms): 22 to 140 s each on 16 vCPUs (AMD EPYC).", "rev-vdW-DF2 single point on a slab, with a search for lower electronic states, 3 runs (64 to 69 atoms): 13 to 306 s each on 16 vCPUs (AMD EPYC).", "r²SCAN+rVV10 single point on a slab, with a search for lower electronic states, 2 runs (64 to 69 atoms): 57 to 116 s each on 16 vCPUs (AMD EPYC).", "optB88-vdW single point on a slab, with a search for lower electronic states, 2 runs (64 to 69 atoms): 25 to 34 s each on 16 vCPUs (AMD EPYC).", "RPBE single point on a slab, with a search for lower electronic states, 2 runs (64 to 69 atoms): 15 to 33 s each on 16 vCPUs (AMD EPYC).", "rev-vdW-DF2 force constants of an adsorbate by finite differences in the DFT code (69 atoms): 430 s on 16 vCPUs (AMD EPYC)."]}